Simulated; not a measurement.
{"material": "amorphous B₀.₈Ca₀.₂O₁.₄ on 4H-SiC", "family": "amorphous insulators on GaN and silicon carbide", "design": {"channel": "4H-SiC", "host": "B", "guest": "Ca", "share": 0.2, "nitrogen": 0}, "what": "one periodic stack of amorphous B₀.₈Ca₀.₂O₁.₄ and 4H-SiC(0001), with two interfaces", "formula": "Ca10B40C120H24O82Si120", "method": "Quenched from the melt with the learned potential PET-MAD, and partly relaxed in r²SCAN with the channel's inner planes held. The barriers use this stack's line-up, HSE06 edges for the channel, and dielectric-dependent PBE0 edges for the vibrating glass. The channel is two mirrored halves, whose backs are capped with hydrogen and face each other across a gap.", "check_against_measurements": {"summary": "Barriers for holes were compared with 18 photoemission values from three groups, mostly of simple oxides on GaN. A change of insulator within one group's values was 0.63 eV off, against 1.03 eV for predicting no change, but among the metal oxides alone it was hardly better than predicting no change. Barriers for electrons failed the same check (1.6 eV off, no better than no change), and oxynitrides, the interface's own dipole and the other properties are unchecked.", "properties": {"barrier for holes": {"bar": "missed, with an error in a change of 0.63 eV, where 0.5 was allowed and predicting no change gives 1.03", "least_change_taken_as_resolved": "0.65 eV"}}, "failed": {"barrier for electrons": "an error in a change of 1.63 eV, against a bar of 0.50 and 1.60 for predicting no change"}}, "known_limit": "Against 12 measured cases on GaN and SiC, ten of this method's conduction edges were within about 0.8 eV, as often high as low. MgO's was about 3 eV too low, and that of an oxide of Al and Ti 1.5 eV too high. So a change in the barrier for electrons between insulators was no better than predicting none.", "caveats": ["By our own rule, a cell is partly crystallised if its cations' strongest Bragg peak is over half a perfect crystal's. Glassy ones have 0.15 to 0.4 of it, and some lie between.", "The hybrid's gaps of these glasses can miss those of real films by about 2 eV either way. Silica's is 9.9 eV against a measured 8.9 (Afanas'ev and Stesmans, 2000), and MgO's barriers on GaN are 2.3 eV for holes and 0.1 for electrons, against a measured 1.2 and 2.8 (Supardan and colleagues, 2019)."], "quench_ps": 13.8, "partly_crystallised": false, "strongest_bragg_peak_of_the_cations": 0.182, "barriers_ev": {"electrons": 3.01, "holes": 2.478}, "r2scan_gap_at_one_k_point_ev": 2.414, "largest_force_left_ev_angstrom": 0.067, "structure_from_learned_potential": {"lattice_angstrom": [[9.228, 5.328, 0.0], [-9.228, 5.328, 0.0], [0.0, 0.0, 48.306]], "sites_fractional": [["Si", 0.0004, 0.4977, 0.5658], ["Si", 0.1605, 0.8302, 0.5667], ["Si", 0.9977, 0.9957, 0.5661], ["Si", 0.1607, 0.3348, 0.566], ["Si", 0.3315, 0.6643, 0.566], ["Si", 0.3254, 0.1664, 0.5688], ["Si", 0.4958, 0.4965, 0.5672], ["Si", 0.6679, 0.8386, 0.5699], ["Si", 0.5047, 0.0126, 0.5696], ["Si", 0.665, 0.3323, 0.5665], ["Si", 0.8351, 0.6674, 0.5667], ["Si", 0.8409, 0.177, 0.5676], ["C", 0.1665, 0.6675, 0.5538], ["C", 0.3318, 0.0011, 0.5564], ["C", 0.1627, 0.1666, 0.5545], ["C", 0.3325, 0.4989, 0.5535], ["C", 0.5006, 0.8387, 0.5568], ["C", 0.4961, 0.3305, 0.5545], ["C", 0.665, 0.6685, 0.5562], ["C", 0.8326, 0.0025, 0.5557], ["C", 0.6696, 0.1686, 0.5541], ["C", 0.8319, 0.4996, 0.5544], ["C", 0.9986, 0.8325, 0.5522], ["C", 0.9996, 0.3353, 0.5516], ["Si", 0.1665, 0.6667, 0.5149], ["Si", 0.3334, 0.0005, 0.516], ["Si", 0.1661, 0.1665, 0.5152], ["Si", 0.3331, 0.4995, 0.5148], ["Si", 0.5007, 0.8351, 0.5161], ["Si", 0.4987, 0.3324, 0.5154], ["Si", 0.6663, 0.6675, 0.5159], ["Si", 0.8329, 0.0003, 0.5157], ["Si", 0.6673, 0.1667, 0.5153], ["Si", 0.833, 0.4997, 0.5152], ["Si", 0.9999, 0.8332, 0.5143], ["Si", 0.9996, 0.3334, 0.514], ["C", 0.1667, 0.5, 0.5023], ["C", 0.3333, 0.8333, 0.5023], ["C", 0.1667, 1.0, 0.5023], ["C", 0.3333, 0.3333, 0.5023], ["C", 0.5, 0.6667, 0.5023], ["C", 0.5, 0.1667, 0.5023], ["C", 0.6667, 0.5, 0.5023], ["C", 0.8333, 0.8333, 0.5023], ["C", 0.6667, 1.0, 0.5023], ["C", 0.8333, 0.3333, 0.5023], ["C", 0.0, 0.6667, 0.5023], ["C", 0.0, 0.1667, 0.5023], ["Si", 0.1667, 0.5, 0.4631], ["Si", 0.3333, 0.8333, 0.4631], ["Si", 0.1667, 1.0, 0.4631], ["Si", 0.3333, 0.3333, 0.4631], ["Si", 0.5, 0.6667, 0.4631], ["Si", 0.5, 0.1667, 0.4631], ["Si", 0.6667, 0.5, 0.4631], ["Si", 0.8333, 0.8333, 0.4631], ["Si", 0.6667, 1.0, 0.4631], ["Si", 0.8333, 0.3333, 0.4631], ["Si", 0.0, 0.6667, 0.4631], ["Si", 0.0, 0.1667, 0.4631], ["C", 0.1667, 0.6667, 0.45], ["C", 0.3333, 0.0, 0.45], ["C", 0.1667, 0.1667, 0.45], ["C", 0.3333, 0.5, 0.45], ["C", 0.5, 0.8333, 0.45], ["C", 0.5, 0.3333, 0.45], ["C", 0.6667, 0.6667, 0.45], ["C", 0.8333, 0.0, 0.45], ["C", 0.6667, 0.1667, 0.45], ["C", 0.8333, 0.5, 0.45], ["C", 0.0, 0.8333, 0.45], ["C", 0.0, 0.3333, 0.45], ["Si", 0.1667, 0.6667, 0.4109], ["Si", 0.3333, 0.0, 0.4109], ["Si", 0.1667, 0.1667, 0.4109], ["Si", 0.3333, 0.5, 0.4109], ["Si", 0.5, 0.8333, 0.4109], ["Si", 0.5, 0.3333, 0.4109], ["Si", 0.6667, 0.6667, 0.4109], ["Si", 0.8333, 0.0, 0.4109], ["Si", 0.6667, 0.1667, 0.4109], ["Si", 0.8333, 0.5, 0.4109], ["Si", 0.0, 0.8333, 0.4109], ["Si", 0.0, 0.3333, 0.4109], ["C", 1.0, 0.5, 0.398], ["C", 0.1667, 0.8333, 0.398], ["C", 0.0, 0.0, 0.398], ["C", 0.1667, 0.3333, 0.398], ["C", 0.3333, 0.6667, 0.398], ["C", 0.3333, 0.1667, 0.398], ["C", 0.5, 0.5, 0.398], ["C", 0.6667, 0.8333, 0.398], ["C", 0.5, 1.0, 0.398], ["C", 0.6667, 0.3333, 0.398], ["C", 0.8333, 0.6667, 0.398], ["C", 0.8333, 0.1667, 0.398], ["Si", 1.0, 0.5, 0.3588], ["Si", 0.1667, 0.8333, 0.3588], ["Si", 0.0, 0.0, 0.3588], ["Si", 0.1667, 0.3333, 0.3588], ["Si", 0.3333, 0.6667, 0.3588], ["Si", 0.3333, 0.1667, 0.3588], ["Si", 0.5, 0.5, 0.3588], ["Si", 0.6667, 0.8333, 0.3588], ["Si", 0.5, 1.0, 0.3588], ["Si", 0.6667, 0.3333, 0.3588], ["Si", 0.8333, 0.6667, 0.3588], ["Si", 0.8333, 0.1667, 0.3588], ["C", 0.1667, 0.6667, 0.3458], ["C", 0.3333, 0.0, 0.3458], ["C", 0.1667, 0.1667, 0.3458], ["C", 0.3333, 0.5, 0.3458], ["C", 0.5, 0.8333, 0.3458], ["C", 0.5, 0.3333, 0.3458], ["C", 0.6667, 0.6667, 0.3458], ["C", 0.8333, 0.0, 0.3458], ["C", 0.6667, 0.1667, 0.3458], ["C", 0.8333, 0.5, 0.3458], ["C", 0.0, 0.8333, 0.3458], ["C", 0.0, 0.3333, 0.3458], ["H", 0.1667, 0.6667, 0.3236], ["H", 0.3333, 0.0, 0.3236], ["H", 0.1667, 0.1667, 0.3236], ["H", 0.3333, 0.5, 0.3236], ["H", 0.5, 0.8333, 0.3236], ["H", 0.5, 0.3333, 0.3236], ["H", 0.6667, 0.6667, 0.3236], ["H", 0.8333, 0.0, 0.3236], ["H", 0.6667, 0.1667, 0.3236], ["H", 0.8333, 0.5, 0.3236], ["H", 0.0, 0.8333, 0.3236], ["H", 0.0, 0.3333, 0.3236], ["Si", 0.9956, 0.5006, 0.9999], ["Si", 0.1695, 0.8472, 0.9989], ["Si", 0.9996, 0.0051, 0.0015], ["Si", 0.1636, 0.3303, 0.0016], ["Si", 0.3323, 0.6638, 0.0005], ["Si", 0.337, 0.1695, 0.0014], ["Si", 0.4954, 0.5047, 0.999], ["Si", 0.6633, 0.8388, 0.9991], ["Si", 0.5035, 0.9996, 0.0009], ["Si", 0.6746, 0.3393, 0.9999], ["Si", 0.8337, 0.6702, 0.9985], ["Si", 0.8426, 0.1696, 0.9986], ["C", 0.1661, 0.6725, 0.0102], ["C", 0.3379, 0.0034, 0.0134], ["C", 0.1696, 0.1674, 0.0145], ["C", 0.3302, 0.4984, 0.0139], ["C", 0.497, 0.8314, 0.0138], ["C", 0.5042, 0.3392, 0.0112], ["C", 0.6647, 0.6703, 0.0113], ["C", 0.8312, 0.0009, 0.0134], ["C", 0.6719, 0.1693, 0.0117], ["C", 0.8342, 0.5048, 0.0137], ["C", 0.0008, 0.8374, 0.0127], ["C", 0.0004, 0.3372, 0.0136], ["Si", 0.1663, 0.668, 0.0513], ["Si", 0.3337, 0.0, 0.0524], ["Si", 0.1672, 0.1666, 0.0528], ["Si", 0.3329, 0.4997, 0.0525], ["Si", 0.4997, 0.8327, 0.0524], ["Si", 0.5011, 0.335, 0.0517], ["Si", 0.6663, 0.6675, 0.0513], ["Si", 0.8324, 0.9999, 0.0522], ["Si", 0.6685, 0.1674, 0.0516], ["Si", 0.8334, 0.5008, 0.0522], ["Si", 0.0001, 0.8338, 0.0519], ["Si", 0.9995, 0.3338, 0.0523], ["C", 0.1667, 0.5, 0.065], ["C", 0.3333, 0.8333, 0.065], ["C", 0.1667, 1.0, 0.065], ["C", 0.3333, 0.3333, 0.065], ["C", 0.5, 0.6667, 0.065], ["C", 0.5, 0.1667, 0.065], ["C", 0.6667, 0.5, 0.065], ["C", 0.8333, 0.8333, 0.065], ["C", 0.6667, 1.0, 0.065], ["C", 0.8333, 0.3333, 0.065], ["C", 0.0, 0.6667, 0.065], ["C", 0.0, 0.1667, 0.065], ["Si", 0.1667, 0.5, 0.1042], ["Si", 0.3333, 0.8333, 0.1042], ["Si", 0.1667, 1.0, 0.1042], ["Si", 0.3333, 0.3333, 0.1042], ["Si", 0.5, 0.6667, 0.1042], ["Si", 0.5, 0.1667, 0.1042], ["Si", 0.6667, 0.5, 0.1042], ["Si", 0.8333, 0.8333, 0.1042], ["Si", 0.6667, 1.0, 0.1042], ["Si", 0.8333, 0.3333, 0.1042], ["Si", 0.0, 0.6667, 0.1042], ["Si", 0.0, 0.1667, 0.1042], ["C", 0.1667, 0.6667, 0.1173], ["C", 0.3333, 0.0, 0.1173], ["C", 0.1667, 0.1667, 0.1173], ["C", 0.3333, 0.5, 0.1173], ["C", 0.5, 0.8333, 0.1173], ["C", 0.5, 0.3333, 0.1173], ["C", 0.6667, 0.6667, 0.1173], ["C", 0.8333, 0.0, 0.1173], ["C", 0.6667, 0.1667, 0.1173], ["C", 0.8333, 0.5, 0.1173], ["C", 0.0, 0.8333, 0.1173], ["C", 0.0, 0.3333, 0.1173], ["Si", 0.1667, 0.6667, 0.1564], ["Si", 0.3333, 0.0, 0.1564], ["Si", 0.1667, 0.1667, 0.1564], ["Si", 0.3333, 0.5, 0.1564], ["Si", 0.5, 0.8333, 0.1564], ["Si", 0.5, 0.3333, 0.1564], ["Si", 0.6667, 0.6667, 0.1564], ["Si", 0.8333, 0.0, 0.1564], ["Si", 0.6667, 0.1667, 0.1564], ["Si", 0.8333, 0.5, 0.1564], ["Si", 0.0, 0.8333, 0.1564], ["Si", 0.0, 0.3333, 0.1564], ["C", 1.0, 0.5, 0.1693], ["C", 0.1667, 0.8333, 0.1693], ["C", 0.0, 0.0, 0.1693], ["C", 0.1667, 0.3333, 0.1693], ["C", 0.3333, 0.6667, 0.1693], ["C", 0.3333, 0.1667, 0.1693], ["C", 0.5, 0.5, 0.1693], ["C", 0.6667, 0.8333, 0.1693], ["C", 0.5, 1.0, 0.1693], ["C", 0.6667, 0.3333, 0.1693], ["C", 0.8333, 0.6667, 0.1693], ["C", 0.8333, 0.1667, 0.1693], ["Si", 1.0, 0.5, 0.2085], ["Si", 0.1667, 0.8333, 0.2085], ["Si", 0.0, 0.0, 0.2085], ["Si", 0.1667, 0.3333, 0.2085], ["Si", 0.3333, 0.6667, 0.2085], ["Si", 0.3333, 0.1667, 0.2085], ["Si", 0.5, 0.5, 0.2085], ["Si", 0.6667, 0.8333, 0.2085], ["Si", 0.5, 1.0, 0.2085], ["Si", 0.6667, 0.3333, 0.2085], ["Si", 0.8333, 0.6667, 0.2085], ["Si", 0.8333, 0.1667, 0.2085], ["C", 0.1667, 0.6667, 0.2215], ["C", 0.3333, 0.0, 0.2215], ["C", 0.1667, 0.1667, 0.2215], ["C", 0.3333, 0.5, 0.2215], ["C", 0.5, 0.8333, 0.2215], ["C", 0.5, 0.3333, 0.2215], ["C", 0.6667, 0.6667, 0.2215], ["C", 0.8333, 0.0, 0.2215], ["C", 0.6667, 0.1667, 0.2215], ["C", 0.8333, 0.5, 0.2215], ["C", 0.0, 0.8333, 0.2215], ["C", 0.0, 0.3333, 0.2215], ["H", 0.1667, 0.6667, 0.2437], ["H", 0.3333, 0.0, 0.2437], ["H", 0.1667, 0.1667, 0.2437], ["H", 0.3333, 0.5, 0.2437], ["H", 0.5, 0.8333, 0.2437], ["H", 0.5, 0.3333, 0.2437], ["H", 0.6667, 0.6667, 0.2437], ["H", 0.8333, 0.0, 0.2437], ["H", 0.6667, 0.1667, 0.2437], ["H", 0.8333, 0.5, 0.2437], ["H", 0.0, 0.8333, 0.2437], ["H", 0.0, 0.3333, 0.2437], ["Ca", 0.5746, 0.3054, 0.9218], ["O", 0.8595, 0.2334, 0.675], ["O", 0.652, 0.3919, 0.6804], ["O", 0.862, 0.6834, 0.6], ["B", 0.9089, 0.3369, 0.6549], ["O", 0.7255, 0.6296, 0.7195], ["B", 0.9936, 0.9772, 0.6312], ["O", 0.3447, 0.3791, 0.7496], ["O", 0.2188, 0.6028, 0.7571], ["O", 0.4641, 0.5069, 0.9651], ["B", 0.2324, 0.0171, 0.7225], ["Ca", 0.9058, 0.5917, 0.6999], ["Ca", 0.3782, 0.568, 0.7781], ["O", 0.4824, 0.4794, 0.6007], ["Ca", 0.0988, 0.6507, 0.6372], ["O", 0.9705, 0.4877, 0.9658], ["O", 0.1673, 0.7593, 0.6789], ["O", 0.5293, 0.8896, 0.9251], ["Ca", 0.9456, 0.8424, 0.9347], ["B", 0.6423, 0.7484, 0.8245], ["O", 0.0547, 0.7653, 0.902], ["O", 0.3019, 0.841, 0.9076], ["O", 0.0266, 0.3663, 0.6393], ["O", 0.6221, 0.9063, 0.6513], ["O", 0.1774, 0.8952, 0.9648], ["O", 0.0102, 0.2571, 0.7891], ["Ca", 0.8308, 0.0539, 0.7575], ["O", 0.2934, 0.2913, 0.9097], ["B", 0.6799, 0.6345, 0.9012], ["O", 0.6013, 0.3053, 0.7534], ["B", 0.7506, 0.7503, 0.7333], ["O", 0.1433, 0.3027, 0.9684], ["B", 0.5956, 0.1954, 0.6161], ["O", 0.6758, 0.3243, 0.7954], ["O", 0.1251, 0.1607, 0.7633], ["B", 0.7621, 0.6561, 0.7799], ["O", 0.3709, 0.769, 0.639], ["O", 0.3038, 0.9889, 0.7027], ["O", 0.0429, 0.6667, 0.8239], ["O", 0.8801, 0.1708, 0.9654], ["O", 0.1658, 0.5715, 0.8754], ["B", 0.0857, 0.7936, 0.754], ["O", 0.4958, 0.0867, 0.9091], ["O", 0.7238, 0.7616, 0.8441], ["O", 0.5808, 0.5057, 0.904], ["O", 0.7458, 0.8665, 0.724], ["O", 0.1189, 0.1078, 0.6386], ["B", 0.0118, 0.3454, 0.6098], ["O", 0.6675, 0.8521, 0.6044], ["B", 0.6359, 0.3944, 0.7768], ["B", 0.4473, 0.9486, 0.9131], ["B", 0.2475, 0.1948, 0.626], ["O", 0.5268, 0.0575, 0.6034], ["O", 0.4179, 0.5757, 0.638], ["B", 0.9892, 0.8089, 0.6096], ["O", 0.3343, 0.4869, 0.8791], ["O", 0.1369, 0.3368, 0.5991], ["B", 0.6538, 0.2287, 0.7724], ["O", 0.305, 0.0885, 0.8316], ["B", 0.2911, 0.8742, 0.6868], ["O", 0.1876, 0.0542, 0.9285], ["B", 0.7172, 0.9088, 0.6303], ["B", 0.1422, 0.619, 0.8199], ["B", 0.0226, 0.3931, 0.791], ["B", 0.1139, 0.2126, 0.7891], ["B", 0.1762, 0.0874, 0.8244], ["O", 0.0469, 0.1726, 0.9276], ["O", 0.0454, 0.9783, 0.829], ["B", 0.3231, 0.4334, 0.9046], ["O", 0.3374, 0.1569, 0.9671], ["B", 0.1759, 0.1794, 0.922], ["O", 0.8425, 0.4195, 0.6511], ["B", 0.998, 0.7165, 0.8017], ["B", 0.5637, 0.9101, 0.9521], ["B", 0.1934, 0.8501, 0.8937], ["B", 0.3742, 0.5506, 0.9529], ["B", 0.4766, 0.863, 0.6568], ["O", 0.7951, 0.7662, 0.7622], ["O", 0.6547, 0.3191, 0.6002], ["O", 0.0354, 0.6584, 0.7426], ["O", 0.993, 0.8428, 0.6378], ["Ca", 0.0885, 0.5755, 0.9169], ["O", 0.9017, 0.1789, 0.7193], ["O", 0.8562, 0.9685, 0.64], ["O", 0.9903, 0.9526, 0.5993], ["O", 0.2116, 0.9352, 0.8704], ["Ca", 0.8042, 0.0042, 0.687], ["O", 0.1956, 0.2152, 0.8106], ["B", 0.912, 0.2882, 0.7037], ["O", 0.8392, 0.6727, 0.9657], ["O", 0.5659, 0.7331, 0.8033], ["Ca", 0.5272, 0.394, 0.7176], ["O", 0.4357, 0.9073, 0.6792], ["O", 0.6358, 0.5229, 0.7768], ["O", 0.4024, 0.936, 0.8448], ["O", 0.9727, 0.4463, 0.7705], ["O", 0.3385, 0.3271, 0.6384], ["O", 0.1236, 0.8116, 0.6003], ["O", 0.5098, 0.9848, 0.9673], ["O", 0.0112, 0.4795, 0.5991], ["B", 0.2984, 0.5934, 0.8719], ["Ca", 0.9418, 0.8034, 0.8589], ["B", 0.8369, 0.4291, 0.9514], ["O", 0.3333, 0.6396, 0.9666], ["B", 0.4113, 0.4558, 0.6252], ["O", 0.1227, 0.9124, 0.7381], ["O", 0.41, 0.7238, 0.8607], ["O", 0.6741, 0.1222, 0.768], ["O", 0.0944, 0.8062, 0.7823], ["O", 0.2995, 0.1595, 0.6024], ["B", 0.3685, 0.7947, 0.8427], ["B", 0.3789, 0.6622, 0.6247], ["B", 0.249, 0.2382, 0.7471], ["O", 0.6439, 0.8554, 0.9653], ["O", 0.6025, 0.2135, 0.644], ["O", 0.3206, 0.6422, 0.5993], ["O", 0.835, 0.4369, 0.9243], ["O", 0.2865, 0.7132, 0.8201], ["O", 0.7871, 0.7609, 0.8993], ["O", 0.2769, 0.1623, 0.7263], ["B", 0.0144, 0.1729, 0.957], ["O", 0.9583, 0.4262, 0.7082], ["O", 0.3226, 0.5178, 0.9266], ["B", 0.3097, 0.9896, 0.8486], ["O", 0.1005, 0.4781, 0.8128], ["B", 0.236, 0.0345, 0.9536], ["O", 0.0035, 0.0313, 0.9681], ["B", 0.6905, 0.3416, 0.6593], ["B", 0.0815, 0.5644, 0.7555], ["O", 0.853, 0.6665, 0.801], ["O", 0.8736, 0.213, 0.6007], ["O", 0.702, 0.3527, 0.9659]]}, "structure_after_r2scan": {"lattice_angstrom": [[9.228, 5.328, 0.0], [-9.228, 5.328, 0.0], [0.0, 0.0, 48.306]], "sites_fractional": [["Si", 0.0007, 0.496, 0.5665], ["Si", 0.1621, 0.8297, 0.5663], ["Si", 0.9995, 0.9954, 0.5659], ["Si", 0.1618, 0.3333, 0.5657], ["Si", 0.3316, 0.6631, 0.5661], ["Si", 0.3272, 0.1661, 0.5686], ["Si", 0.4973, 0.4964, 0.5671], ["Si", 0.6693, 0.8374, 0.57], ["Si", 0.5052, 0.0095, 0.5689], ["Si", 0.6648, 0.33, 0.5671], ["Si", 0.8358, 0.6665, 0.5668], ["Si", 0.8413, 0.175, 0.5675], ["C", 0.1667, 0.6659, 0.554], ["C", 0.3329, 0.0004, 0.5561], ["C", 0.1641, 0.1658, 0.5543], ["C", 0.3335, 0.4985, 0.5536], ["C", 0.5013, 0.8365, 0.5568], ["C", 0.4976, 0.3304, 0.5547], ["C", 0.6662, 0.6678, 0.5562], ["C", 0.8337, 0.0013, 0.5557], ["C", 0.6703, 0.1676, 0.554], ["C", 0.8322, 0.498, 0.555], ["C", 0.9992, 0.8317, 0.5522], ["C", 0.0003, 0.3345, 0.5517], ["Si", 0.1663, 0.6662, 0.515], ["Si", 0.3335, 0.0004, 0.5159], ["Si", 0.1662, 0.1664, 0.5152], ["Si", 0.3331, 0.4993, 0.5149], ["Si", 0.5008, 0.8345, 0.5161], ["Si", 0.4991, 0.3323, 0.5154], ["Si", 0.6666, 0.6674, 0.5159], ["Si", 0.833, 0.0002, 0.5157], ["Si", 0.6676, 0.1668, 0.5153], ["Si", 0.833, 0.4992, 0.5154], ["Si", 0.9998, 0.8329, 0.5143], ["Si", 0.9996, 0.3333, 0.5141], ["C", 0.1667, 0.5, 0.5023], ["C", 0.3333, 0.8333, 0.5023], ["C", 0.1667, 1.0, 0.5023], ["C", 0.3333, 0.3333, 0.5023], ["C", 0.5, 0.6667, 0.5023], ["C", 0.5, 0.1667, 0.5023], ["C", 0.6667, 0.5, 0.5023], ["C", 0.8333, 0.8333, 0.5023], ["C", 0.6667, 1.0, 0.5023], ["C", 0.8333, 0.3333, 0.5023], ["C", 0.0, 0.6667, 0.5023], ["C", 0.0, 0.1667, 0.5023], ["Si", 0.1667, 0.5, 0.4631], ["Si", 0.3333, 0.8333, 0.4631], ["Si", 0.1667, 1.0, 0.4631], ["Si", 0.3333, 0.3333, 0.4631], ["Si", 0.5, 0.6667, 0.4631], ["Si", 0.5, 0.1667, 0.4631], ["Si", 0.6667, 0.5, 0.4631], ["Si", 0.8333, 0.8333, 0.4631], ["Si", 0.6667, 1.0, 0.4631], ["Si", 0.8333, 0.3333, 0.4631], ["Si", 0.0, 0.6667, 0.4631], ["Si", 0.0, 0.1667, 0.4631], ["C", 0.1667, 0.6667, 0.45], ["C", 0.3333, 0.0, 0.45], ["C", 0.1667, 0.1667, 0.45], ["C", 0.3333, 0.5, 0.45], ["C", 0.5, 0.8333, 0.45], ["C", 0.5, 0.3333, 0.45], ["C", 0.6667, 0.6667, 0.45], ["C", 0.8333, 0.0, 0.45], ["C", 0.6667, 0.1667, 0.45], ["C", 0.8333, 0.5, 0.45], ["C", 0.0, 0.8333, 0.45], ["C", 0.0, 0.3333, 0.45], ["Si", 0.1667, 0.6667, 0.4109], ["Si", 0.3333, 0.0, 0.4109], ["Si", 0.1667, 0.1667, 0.4109], ["Si", 0.3333, 0.5, 0.4109], ["Si", 0.5, 0.8333, 0.4109], ["Si", 0.5, 0.3333, 0.4109], ["Si", 0.6667, 0.6667, 0.4109], ["Si", 0.8333, 0.0, 0.4109], ["Si", 0.6667, 0.1667, 0.4109], ["Si", 0.8333, 0.5, 0.4109], ["Si", 0.0, 0.8333, 0.4109], ["Si", 0.0, 0.3333, 0.4109], ["C", 1.0, 0.5, 0.398], ["C", 0.1667, 0.8333, 0.398], ["C", 0.0, 0.0, 0.398], ["C", 0.1667, 0.3333, 0.398], ["C", 0.3333, 0.6667, 0.398], ["C", 0.3333, 0.1667, 0.398], ["C", 0.5, 0.5, 0.398], ["C", 0.6667, 0.8333, 0.398], ["C", 0.5, 1.0, 0.398], ["C", 0.6667, 0.3333, 0.398], ["C", 0.8333, 0.6667, 0.398], ["C", 0.8333, 0.1667, 0.398], ["Si", 1.0, 0.5, 0.3588], ["Si", 0.1667, 0.8333, 0.3588], ["Si", 0.0, 0.0, 0.3588], ["Si", 0.1667, 0.3333, 0.3588], ["Si", 0.3333, 0.6667, 0.3588], ["Si", 0.3333, 0.1667, 0.3588], ["Si", 0.5, 0.5, 0.3588], ["Si", 0.6667, 0.8333, 0.3588], ["Si", 0.5, 1.0, 0.3588], ["Si", 0.6667, 0.3333, 0.3588], ["Si", 0.8333, 0.6667, 0.3588], ["Si", 0.8333, 0.1667, 0.3588], ["C", 0.1667, 0.6667, 0.3458], ["C", 0.3333, 0.0, 0.3458], ["C", 0.1667, 0.1667, 0.3458], ["C", 0.3333, 0.5, 0.3458], ["C", 0.5, 0.8333, 0.3458], ["C", 0.5, 0.3333, 0.3458], ["C", 0.6667, 0.6667, 0.3458], ["C", 0.8333, 0.0, 0.3458], ["C", 0.6667, 0.1667, 0.3458], ["C", 0.8333, 0.5, 0.3458], ["C", 0.0, 0.8333, 0.3458], ["C", 0.0, 0.3333, 0.3458], ["H", 0.1667, 0.6667, 0.3236], ["H", 0.3333, 0.0, 0.3236], ["H", 0.1667, 0.1667, 0.3236], ["H", 0.3333, 0.5, 0.3236], ["H", 0.5, 0.8333, 0.3236], ["H", 0.5, 0.3333, 0.3236], ["H", 0.6667, 0.6667, 0.3236], ["H", 0.8333, 0.0, 0.3236], ["H", 0.6667, 0.1667, 0.3236], ["H", 0.8333, 0.5, 0.3236], ["H", 0.0, 0.8333, 0.3236], ["H", 0.0, 0.3333, 0.3236], ["Si", 0.9945, 0.4981, 0.9999], ["Si", 0.1684, 0.8433, 0.9992], ["Si", 0.999, 0.0025, 0.0016], ["Si", 0.1632, 0.3285, 0.0016], ["Si", 0.3317, 0.6616, 0.0004], ["Si", 0.3353, 0.1665, 0.0012], ["Si", 0.4955, 0.5028, 0.9993], ["Si", 0.6635, 0.8368, 0.9996], ["Si", 0.5027, 0.9975, 0.0008], ["Si", 0.6731, 0.3368, 1.0], ["Si", 0.8326, 0.6677, 0.9986], ["Si", 0.842, 0.1675, 0.9986], ["C", 0.1655, 0.6698, 0.0102], ["C", 0.3373, 0.0012, 0.0133], ["C", 0.1691, 0.1656, 0.0144], ["C", 0.3298, 0.4967, 0.0139], ["C", 0.4963, 0.8295, 0.0138], ["C", 0.5028, 0.3366, 0.0111], ["C", 0.6646, 0.6685, 0.0115], ["C", 0.8312, 0.9993, 0.0135], ["C", 0.6709, 0.1673, 0.0116], ["C", 0.8333, 0.5025, 0.0137], ["C", 0.0, 0.835, 0.0127], ["C", 0.0001, 0.3356, 0.0136], ["Si", 0.1662, 0.6674, 0.0513], ["Si", 0.3337, 0.9997, 0.0523], ["Si", 0.1672, 0.1663, 0.0527], ["Si", 0.3327, 0.4993, 0.0524], ["Si", 0.4993, 0.8322, 0.0523], ["Si", 0.5007, 0.3344, 0.0516], ["Si", 0.6662, 0.6672, 0.0513], ["Si", 0.8324, 0.9997, 0.0522], ["Si", 0.6684, 0.1669, 0.0515], ["Si", 0.8332, 0.5004, 0.0521], ["Si", 0.9998, 0.8334, 0.0518], ["Si", 0.9993, 0.3335, 0.0522], ["C", 0.1667, 0.5, 0.065], ["C", 0.3333, 0.8333, 0.065], ["C", 0.1667, 1.0, 0.065], ["C", 0.3333, 0.3333, 0.065], ["C", 0.5, 0.6667, 0.065], ["C", 0.5, 0.1667, 0.065], ["C", 0.6667, 0.5, 0.065], ["C", 0.8333, 0.8333, 0.065], ["C", 0.6667, 1.0, 0.065], ["C", 0.8333, 0.3333, 0.065], ["C", 0.0, 0.6667, 0.065], ["C", 0.0, 0.1667, 0.065], ["Si", 0.1667, 0.5, 0.1042], ["Si", 0.3333, 0.8333, 0.1042], ["Si", 0.1667, 1.0, 0.1042], ["Si", 0.3333, 0.3333, 0.1042], ["Si", 0.5, 0.6667, 0.1042], ["Si", 0.5, 0.1667, 0.1042], ["Si", 0.6667, 0.5, 0.1042], ["Si", 0.8333, 0.8333, 0.1042], ["Si", 0.6667, 1.0, 0.1042], ["Si", 0.8333, 0.3333, 0.1042], ["Si", 0.0, 0.6667, 0.1042], ["Si", 0.0, 0.1667, 0.1042], ["C", 0.1667, 0.6667, 0.1173], ["C", 0.3333, 0.0, 0.1173], ["C", 0.1667, 0.1667, 0.1173], ["C", 0.3333, 0.5, 0.1173], ["C", 0.5, 0.8333, 0.1173], ["C", 0.5, 0.3333, 0.1173], ["C", 0.6667, 0.6667, 0.1173], ["C", 0.8333, 0.0, 0.1173], ["C", 0.6667, 0.1667, 0.1173], ["C", 0.8333, 0.5, 0.1173], ["C", 0.0, 0.8333, 0.1173], ["C", 0.0, 0.3333, 0.1173], ["Si", 0.1667, 0.6667, 0.1564], ["Si", 0.3333, 0.0, 0.1564], ["Si", 0.1667, 0.1667, 0.1564], ["Si", 0.3333, 0.5, 0.1564], ["Si", 0.5, 0.8333, 0.1564], ["Si", 0.5, 0.3333, 0.1564], ["Si", 0.6667, 0.6667, 0.1564], ["Si", 0.8333, 0.0, 0.1564], ["Si", 0.6667, 0.1667, 0.1564], ["Si", 0.8333, 0.5, 0.1564], ["Si", 0.0, 0.8333, 0.1564], ["Si", 0.0, 0.3333, 0.1564], ["C", 1.0, 0.5, 0.1693], ["C", 0.1667, 0.8333, 0.1693], ["C", 0.0, 0.0, 0.1693], ["C", 0.1667, 0.3333, 0.1693], ["C", 0.3333, 0.6667, 0.1693], ["C", 0.3333, 0.1667, 0.1693], ["C", 0.5, 0.5, 0.1693], ["C", 0.6667, 0.8333, 0.1693], ["C", 0.5, 1.0, 0.1693], ["C", 0.6667, 0.3333, 0.1693], ["C", 0.8333, 0.6667, 0.1693], ["C", 0.8333, 0.1667, 0.1693], ["Si", 1.0, 0.5, 0.2085], ["Si", 0.1667, 0.8333, 0.2085], ["Si", 0.0, 0.0, 0.2085], ["Si", 0.1667, 0.3333, 0.2085], ["Si", 0.3333, 0.6667, 0.2085], ["Si", 0.3333, 0.1667, 0.2085], ["Si", 0.5, 0.5, 0.2085], ["Si", 0.6667, 0.8333, 0.2085], ["Si", 0.5, 1.0, 0.2085], ["Si", 0.6667, 0.3333, 0.2085], ["Si", 0.8333, 0.6667, 0.2085], ["Si", 0.8333, 0.1667, 0.2085], ["C", 0.1667, 0.6667, 0.2215], ["C", 0.3333, 0.0, 0.2215], ["C", 0.1667, 0.1667, 0.2215], ["C", 0.3333, 0.5, 0.2215], ["C", 0.5, 0.8333, 0.2215], ["C", 0.5, 0.3333, 0.2215], ["C", 0.6667, 0.6667, 0.2215], ["C", 0.8333, 0.0, 0.2215], ["C", 0.6667, 0.1667, 0.2215], ["C", 0.8333, 0.5, 0.2215], ["C", 0.0, 0.8333, 0.2215], ["C", 0.0, 0.3333, 0.2215], ["H", 0.1667, 0.6667, 0.2437], ["H", 0.3333, 0.0, 0.2437], ["H", 0.1667, 0.1667, 0.2437], ["H", 0.3333, 0.5, 0.2437], ["H", 0.5, 0.8333, 0.2437], ["H", 0.5, 0.3333, 0.2437], ["H", 0.6667, 0.6667, 0.2437], ["H", 0.8333, 0.0, 0.2437], ["H", 0.6667, 0.1667, 0.2437], ["H", 0.8333, 0.5, 0.2437], ["H", 0.0, 0.8333, 0.2437], ["H", 0.0, 0.3333, 0.2437], ["Ca", 0.5727, 0.2934, 0.9217], ["O", 0.8996, 0.2351, 0.6799], ["O", 0.6483, 0.342, 0.6845], ["O", 0.8642, 0.6845, 0.6003], ["B", 0.9263, 0.3266, 0.6579], ["O", 0.7156, 0.5884, 0.7162], ["B", 0.0025, 0.9786, 0.6309], ["O", 0.3403, 0.3338, 0.7536], ["O", 0.186, 0.5281, 0.7485], ["O", 0.465, 0.5047, 0.9654], ["B", 0.2293, 0.975, 0.7252], ["Ca", 0.8891, 0.5507, 0.6982], ["Ca", 0.3429, 0.5292, 0.7763], ["O", 0.487, 0.4826, 0.6006], ["Ca", 0.1186, 0.6595, 0.6352], ["O", 0.9681, 0.4832, 0.9658], ["O", 0.1753, 0.7318, 0.6786], ["O", 0.532, 0.8843, 0.9254], ["Ca", 0.9447, 0.8317, 0.9346], ["B", 0.6158, 0.6299, 0.8256], ["O", 0.0507, 0.7384, 0.9037], ["O", 0.3005, 0.8227, 0.9086], ["O", 0.031, 0.3532, 0.6395], ["O", 0.634, 0.8987, 0.6528], ["O", 0.1755, 0.8874, 0.965], ["O", 0.0034, 0.2219, 0.7869], ["Ca", 0.8386, 0.9977, 0.759], ["O", 0.2993, 0.2817, 0.912], ["B", 0.6777, 0.6248, 0.9013], ["O", 0.6016, 0.2213, 0.7519], ["B", 0.751, 0.7083, 0.7311], ["O", 0.1429, 0.2999, 0.9685], ["B", 0.6002, 0.1841, 0.6157], ["O", 0.6751, 0.2525, 0.7943], ["O", 0.121, 0.1135, 0.7662], ["B", 0.7613, 0.5945, 0.7758], ["O", 0.3891, 0.7817, 0.6375], ["O", 0.3077, 0.9474, 0.7068], ["O", 0.0375, 0.6168, 0.823], ["O", 0.8804, 0.1681, 0.9654], ["O", 0.1666, 0.5534, 0.8757], ["B", 0.0757, 0.7404, 0.7524], ["O", 0.4864, 0.0725, 0.9089], ["O", 0.6962, 0.6427, 0.8456], ["O", 0.5779, 0.4986, 0.9063], ["O", 0.7722, 0.8368, 0.7218], ["O", 0.1269, 0.1089, 0.6387], ["B", 0.0123, 0.3393, 0.6099], ["O", 0.6709, 0.8496, 0.6047], ["B", 0.6499, 0.3232, 0.7735], ["B", 0.4444, 0.9361, 0.9134], ["B", 0.2543, 0.1975, 0.6257], ["O", 0.5287, 0.0489, 0.6027], ["O", 0.4229, 0.5797, 0.6376], ["B", 0.9929, 0.8087, 0.6095], ["O", 0.3323, 0.4651, 0.8797], ["O", 0.1381, 0.3332, 0.5989], ["B", 0.6463, 0.1471, 0.7727], ["O", 0.2856, 0.0467, 0.831], ["B", 0.2968, 0.8404, 0.6892], ["O", 0.182, 0.0417, 0.9285], ["B", 0.7248, 0.9056, 0.6304], ["B", 0.146, 0.5846, 0.817], ["B", 0.0153, 0.3583, 0.7864], ["B", 0.1, 0.171, 0.7907], ["B", 0.1509, 0.0322, 0.8245], ["O", 0.0492, 0.1694, 0.9276], ["O", 0.0257, 0.9113, 0.8269], ["B", 0.3274, 0.422, 0.9058], ["O", 0.334, 0.1498, 0.9668], ["B", 0.1758, 0.1702, 0.9228], ["O", 0.8467, 0.3972, 0.6554], ["B", 0.9924, 0.6605, 0.7999], ["B", 0.5648, 0.9065, 0.9524], ["B", 0.1882, 0.8225, 0.8946], ["B", 0.3749, 0.5467, 0.9532], ["B", 0.4886, 0.853, 0.6582], ["O", 0.7773, 0.7091, 0.7605], ["O", 0.6533, 0.3109, 0.6009], ["O", 0.0144, 0.6145, 0.7383], ["O", 0.0011, 0.8438, 0.6378], ["Ca", 0.0871, 0.5494, 0.918], ["O", 0.9122, 0.15, 0.7232], ["O", 0.8649, 0.9693, 0.6396], ["O", 0.9964, 0.9537, 0.5993], ["O", 0.2011, 0.8976, 0.8702], ["Ca", 0.8203, 0.9888, 0.6879], ["O", 0.1567, 0.1613, 0.8145], ["B", 0.9314, 0.2657, 0.7092], ["O", 0.8366, 0.6679, 0.9658], ["O", 0.543, 0.6176, 0.8041], ["Ca", 0.5257, 0.3471, 0.7225], ["O", 0.4429, 0.8735, 0.6825], ["O", 0.6594, 0.4539, 0.7686], ["O", 0.3935, 0.9042, 0.8441], ["O", 0.9472, 0.397, 0.7677], ["O", 0.3437, 0.3302, 0.6382], ["O", 0.1264, 0.8107, 0.5999], ["O", 0.5099, 0.9815, 0.9672], ["O", 0.0117, 0.4754, 0.5999], ["B", 0.2977, 0.5714, 0.8721], ["Ca", 0.9315, 0.7465, 0.8593], ["B", 0.8341, 0.4213, 0.9514], ["O", 0.3323, 0.6355, 0.9664], ["B", 0.4158, 0.459, 0.625], ["O", 0.1161, 0.8713, 0.7398], ["O", 0.4104, 0.6982, 0.8601], ["O", 0.6621, 0.0361, 0.7703], ["O", 0.0926, 0.742, 0.7805], ["O", 0.3049, 0.1613, 0.6022], ["B", 0.3663, 0.7655, 0.8419], ["B", 0.3872, 0.6681, 0.624], ["B", 0.2449, 0.1937, 0.7502], ["O", 0.6452, 0.8531, 0.9657], ["O", 0.6123, 0.1924, 0.6439], ["O", 0.3163, 0.6409, 0.5996], ["O", 0.8322, 0.4218, 0.9242], ["O", 0.289, 0.6828, 0.8189], ["O", 0.7878, 0.7494, 0.8984], ["O", 0.2736, 0.1205, 0.7289], ["B", 0.0145, 0.1689, 0.9571], ["O", 0.9726, 0.4031, 0.717], ["O", 0.3235, 0.5103, 0.9268], ["B", 0.2973, 0.9522, 0.8482], ["O", 0.1156, 0.4538, 0.8056], ["B", 0.2337, 0.0255, 0.9537], ["O", 0.003, 0.0273, 0.968], ["B", 0.6921, 0.3086, 0.6619], ["B", 0.0442, 0.4852, 0.7443], ["O", 0.8482, 0.6125, 0.7979], ["O", 0.8738, 0.2093, 0.6008], ["O", 0.6993, 0.3481, 0.9659]]}, "definitions": "The barrier for holes is the channel's valence edge less the insulator's, and that for electrons is the insulator's conduction edge less the channel's. By our own rule, the glass's valence edge passes over one filled level for every 20 anions, which in oxides usually puts it 0.2 to 0.7 eV under the highest, and with nitrogen can put it further. Its conduction edge passes over up to as many empty levels that are spread over fewer than ten atoms.", "run_times": ["r²SCAN and HSE06 on the channel's crystal (8 atoms): 8 s on 16 vCPUs (Intel Xeon).", "melt, quench and vibrations of the glass with PET-MAD, 6 runs (132 atoms): 2,603 to 2,771 s each on 4 vCPUs (AMD EPYC).", "r²SCAN relaxation of the glass in the DFT code, 6 runs (132 atoms): 469 to 1,040 s each on 16 vCPUs (Intel Xeon).", "levels of the glass in the DFT code, once with HSE06 and twice with dielectric-dependent PBE0, 6 runs (132 atoms): 248 to 482 s each on 16 vCPUs (AMD EPYC, Intel Xeon).", "melt and quench of the insulator on the channel with PET-MAD, 10 runs (300 atoms): 703 to 1,943 s each on 16 vCPUs (AMD EPYC, Intel Xeon).", "r²SCAN relaxation of the stack in the DFT code, 10 runs (396 atoms): 259 to 639 s each on 16 vCPUs (AMD EPYC, Intel Xeon)."]}